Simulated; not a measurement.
{"formula": "Ir3Si5", "space_group": "P2_1/c", "property": "point defect", "of": {"defect": "Si vacancy", "site": ["Si", "4e", 0.2587, 0.5123, 0.7052]}, "method": {"name": "HSE06 supercell at one k-point, with the atoms held where r²SCAN left them after a search in PBEsol, and corrected for its size", "program": "VASP 6.6.1, with our DFT code for the band gap and the permittivities, and pydefect 0.10.1 for the correction", "known_error": "This sort of defect wasn't checked systematically, but donors' levels deeper than 0.1 eV were 0.3 eV from measured ones on average, and anion vacancies' 0.5 eV."}, "notes": ["The remaining notes are on the crystal's structure and ground state.", "In an intermetallic compound, boride, carbide or silicide of a transition metal, the gap in r²SCAN can be too wide as well as too narrow."], "caution": "Some of these results are doubtful; see the notes after them.", "structure": {"cell": {"a": 6.427, "b": 14.223, "c": 11.563, "beta": 116.51}, "sites": [["Ir", "4e", 0.0491, 0.2475, 0.2557], ["Ir", "4e", 0.0801, 0.5432, 0.2725], ["Ir", "4e", 0.2332, 0.6642, 0.9941], ["Ir", "4e", 0.236, 0.6662, 0.6329], ["Ir", "4e", 0.4283, 0.0983, 0.1111], ["Ir", "4e", 0.4324, 0.0933, 0.6033], ["Si", "4e", 0.0482, 0.1495, 0.0912], ["Si", "4e", 0.0732, 0.1573, 0.4316], ["Si", "4e", 0.1339, 0.1094, 0.6716], ["Si", "4e", 0.1387, 0.1133, 0.8912], ["Si", "4e", 0.2569, 0.5105, 0.924], ["Si", "4e", 0.2587, 0.5123, 0.7052], ["Si", "4e", 0.328, 0.5566, 0.165], ["Si", "4e", 0.3507, 0.5627, 0.5086], ["Si", "4e", 0.3827, 0.7482, 0.8562], ["Si", "4e", 0.4473, 0.2197, 0.3066]], "relaxed_in": "r²SCAN", "starting_structure": "a calculated one from the Materials Project"}, "values": {"host_band_gap_eV": 1.5, "stable_charges": null, "transition_levels": [{"charges": "0/-2", "above_valence_band_eV": null, "below_conduction_band_eV": null}, {"charges": "-2/-4", "above_valence_band_eV": null, "below_conduction_band_eV": null}]}, "ground_state": {"method": "r²SCAN", "program": "our DFT code", "energy_above_hull_meV_per_atom": 0, "magnetic_order": "none"}, "notes_on_the_results": {"notes": ["Charges from +2 to −4 were calculated, in a supercell of 128 atoms whose images lie 11.6 Å apart. There, at one mean-value k-point, away from Γ, VASP relaxed 17 defect structures with PBEsol, and then, with r²SCAN, the best at each charge that the defect held. A relaxation stops, often at its first step in the second functional, once it is predicted to gain under 4 meV more in the first or 8 meV in the second, and that gain is counted. One that runs out of steps may have up to 50 meV left. The size correction (after Kumagai and Oba) uses a static permittivity of 29 to 33 by axis. Of three sites it is on the one that is lowest at a charge of 0, by 0.32 and 0.32 eV in PBEsol. Its other charges were started only there, and on another site its levels may differ. Of the ten sites that Si has, only three were calculated.", "VASP then ran HSE06 on five of the defect's structures and on the perfect cell, with the atoms held. Those are the states that were stable in r²SCAN or might become so, and the hybrid hasn't tested any other charge. The valence-band top is the perfect cell's highest level, moved by r²SCAN's step from its k-point to the true top, and the gap of 1.5 eV is HSE06's by our DFT code. These values leave out spin–orbit coupling, which narrows the ground state's gap by 0.06 eV.", "A carrier is widely spread in the hybrid. In so small a cell its exchange with itself and the size correction then make its level too deep, so that isn't settled.", "A charge of +1 or +2 isn't counted, since its last carriers are probably the band's own, which only so small a cell holds near the defect.", "As the Fermi level rises through the gap, the defect's charge seems to go from +2 to +1, then 0, then −2, then −4. (+2/+1) isn't settled, and came out 0.07 eV above the valence-band top and 1.42 eV below the conduction-band bottom. (+1/0) isn't settled, and came out 0.10 eV above the valence-band top and 1.40 eV below the conduction-band bottom. (0/−2) isn't settled: at a charge of −1, its hole might trap itself in so polar a crystal, and no distortion that would trap it was calculated. The charge of 0 may not be stable at all, since the state at a charge of −1 may lie lower. (−2/−4) isn't settled: at a charge of −3, its hole might trap itself in so polar a crystal, and no distortion that would trap it was calculated. The charge of −2 may not be stable at all, since the state at a charge of −3 may lie lower.", "Counting from the valence-band top, the study from r²SCAN's energies, in the same gap, has (0/−2) unsettled at 0.12 eV; (−2/−4) unsettled at 0.38 eV. Not all of that study's levels are settled.", "At a charge of 0, its 4 nearest Ir (at first 2.32 to 2.50 Å away) move about 0.05 Å outwards, and its 5 nearest Si (at first 2.54 to 2.70 Å away) move about 0.1 Å inwards. At a charge of +1, with one unpaired electron and 36% of the atoms' spin on two Ir, its 4 nearest Ir (at first 2.32 to 2.50 Å away) move by under 0.05 Å on average, and its 5 nearest Si (at first 2.54 to 2.70 Å away) move about 0.05 Å inwards. At a charge of −2, its 4 nearest Ir (at first 2.32 to 2.50 Å away) move about 0.05 Å outwards, and its 5 nearest Si (at first 2.54 to 2.70 Å away) move about 0.15 Å inwards. At a charge of +2, its 4 nearest Ir (at first 2.32 to 2.50 Å away) move by up to 0.1 Å outwards and 0.2 Å inwards, and its 5 nearest Si (at first 2.54 to 2.70 Å away) move about 0.05 Å inwards. At a charge of −4, its 4 nearest Ir (at first 2.32 to 2.50 Å away) move about 0.1 Å outwards, and its 5 nearest Si (at first 2.54 to 2.70 Å away) move about 0.2 Å inwards.", "At a charge of +2, +1, 0 and −2 a carrier has a wide orbital, which in so small a cell gains up to 0.07 eV too much by exchange with itself, so it may be bound that much less.", "This method has missed carriers that trap themselves on low-spin Co in its oxides, so it may miss one on Ir here, and a level near a band edge may in truth be deeper. That near the valence-band top, and at so high a charge, (+2/+1) may not lie in the gap at all, given the error of the correction for the cell's size.", "These further numbers aren't settled. By HSE06's own states, at +2, +1, 0, −2 and −4, (0/−2) lies 0.25 eV above the valence-band top, and (−2/−4) lies 0.51 eV above the valence-band top. The energy of so spread a hole depends on the cell. At its one k-point, the perfect crystal's highest filled level lies 0.09 eV below the valence-band top, and the hole gains up to 0.07 eV by exchange with itself."]}, "run_times": {"this_property": ["Our DFT code, r²SCAN single point (64 atoms, 12 k-points): 14 s on 16 vCPUs (AMD EPYC).", "Our DFT code, HSE06 single point with band energies (64 atoms, 6 k-points, bands at 3 k-points): 5.0 min on 32 vCPUs (AMD EPYC).", "Our DFT code, r²SCAN single point with band energies (64 atoms, 24 k-points, bands at 4 k-points): 25 s on 16 vCPUs (AMD EPYC).", "Our DFT code, r²SCAN DFPT Γ-point phonons, permittivity and Born charges with their ground state (64 atoms, 36 k-points, further k-points of its own for the field's response): 37 min on 16 vCPUs (AMD EPYC).", "pydefect, finite-size charge corrections, 22 runs: 2 to 3 s each on 4 vCPUs (AMD EPYC), summing to 57 s.", "Its runs, timed or not, include those on the perfect crystal, and the semilocal search for the defect's structures."]}}